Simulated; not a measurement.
{"formula": "MnO", "space_group": "Fm-3m", "property": "the elastic constants, and the bulk, shear and Young's moduli", "method": {"name": "small strains, starting from the crystal as relaxed in LAK", "program": "VASP 6.6.1", "run_in": "LAK", "as_run": ["VASP strained the relaxed crystal, in LAK."], "in_general": "The cell is strained slightly along each independent direction, its atoms are relaxed, and the elastic constants are read from the stresses, in the ground state's own method and magnetic order. The moduli are Hill's means for a dense polycrystal at 0 K. They say how a perfect crystal gives at first, and nothing of when it yields or breaks. Our DFT code, VASP or ABINIT gives the forces and stresses, and our own scripts fit the constants to them. Outside our DFT code they also relax the atoms, and they correct VASP's stress for its cutoff."}, "notes": ["VASP strained the relaxed crystal, in LAK."], "values": {"bulk_modulus_in_GPa": 156, "shear_modulus_in_GPa": 57, "Young's_modulus_in_GPa": 152}, "structure": {"cell": {"a": 4.462}, "sites": [["Mn", "4a", 0, 0, 0], ["O", "4b", 0.5, 0.5, 0.5]], "relaxed_in": "LAK", "starting_structure": "a measured one from the Crystallography Open Database"}, "notes_on_the_results": {"notes": ["Elastic constants in GPa (atoms relaxed under strains of about 1%, averaged over magnetic domains): C₁₁ = 207, C₁₂ = 131, C₄₄ = 74.6.", "A polycrystal, by Hill's mean: bulk modulus 156 GPa, shear modulus 56.8 GPa, Young's modulus 152 GPa, Poisson's ratio 0.34."]}, "run_times": {"this_calculation": ["The learned potential PET-OMat, finite-difference Hessian to precondition DFT's relaxation, 5 runs (4 atoms): 1 to 2 s each on 4 vCPUs, summing to 8 s.", "VASP, LAK relaxation in a fixed cell for the elastic constants, 5 runs (4 atoms, 500 k-points, spin-polarised, 1 step): 60 s to 1.8 min each on 16 vCPUs, summing to 7.6 min.", "Together these used 2.0 vCPU-hours."]}}